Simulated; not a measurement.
{"formula": "Ti3Au2Al3", "space_group": "Pmmm", "property": "altermagnetism and spin splitting", "method": {"name": "r²SCAN", "program": "dft", "known_error": "Its classing of a given order agreed with a second analysis for all 137 antiferromagnets in our tests, so it is as sure as the calculated order and structure."}, "notes": ["The values leave out spin–orbit coupling.", "The remaining notes are on the crystal's structure and ground state.", "r²SCAN can give a metal moments that are too large, or that the real one lacks, and can choose the wrong order."], "values": {"is_altermagnet": false, "largest_spin_moment_within_a_sphere_μB": 0.95}, "structure": {"cell": {"a": 4.053, "b": 4.117, "c": 7.7}, "sites": [["Ti", "1a", 0, 0, 0], ["Ti", "2s", 0.5, 0, 0.2531], ["Au", "2r", 0, 0.5, 0.2522], ["Al", "1c", 0, 0, 0.5], ["Al", "1f", 0.5, 0.5, 0], ["Al", "1h", 0.5, 0.5, 0.5]], "relaxed_in": "r²SCAN", "starting_structure": "a calculated one from the Alexandria database"}, "ground_state": {"method": "r²SCAN", "program": "dft", "energy_above_hull_meV_per_atom": 12, "magnetic_order": "antiferromagnetic"}, "notes_on_the_results": {"notes": ["In the calculated order, spins are parallel out to 2.81 Å, and opposed in all of the Ti2–Ti2 pairs at 3.80 Å and in none at 3.90 Å. An element's sites are numbered as they come in the structure. The real crystal's pattern can be another.", "It isn't an altermagnet, since a translation takes one spin's atoms to the other's, which makes the two spins' bands the same at every k-point. None of the orders that were searched is one."]}}